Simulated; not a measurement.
{"formula": "RbPbScF6", "space_group": "Imma", "property": "electric field gradients and quadrupole couplings", "method": {"name": "r²SCAN", "program": "dft", "known_error": "In our tests on 74 crystals, 83 quadrupole couplings of various elements lay typically 10% from the measured ones, and within 25% four times in five, though small ones can be far off."}, "notes": ["The gradients are for atoms at rest. Vzz is the tensor's principal value of largest size. A coupling is the size of eQVzz/h, for the isotope's tabulated quadrupole moment Q (Stone, IAEA, INDC(NDS)-0833, 2021). A site's number counts its element's sites in the structure's order.", "Spin–orbit coupling is left out, which can move the gradients at and beside Pb. In our tests it moved some heavy elements' by next to nothing, and Bi's in Bi₂Se₃ by over half.", "We haven't compared a gradient at Pb with measurement, so the known error doesn't cover it.", "The remaining notes are on the crystal's structure and ground state.", "The gap of a halide in r²SCAN is typically 25 to 35% too narrow, by our tests.", "With spin–orbit coupling a gap in r²SCAN is usually too narrow, so it needn't be nearer the real one than the gap without."], "caution": "Some of these results are doubtful; see the notes after them.", "structure": {"cell": {"a": 7.733, "b": 7.927, "c": 10.601}, "sites": [["Rb", "4e", 0, 0.25, 0.594], ["Pb", "4a", 0, 0, 0], ["Sc", "4c", 0.25, 0.25, 0.25], ["F", "4e", 0, 0.25, 0.1887], ["F", "4e", 0, 0.25, 0.8732], ["F", "16j", 0.2165, 0.0734, 0.3816]], "relaxed_in": "r²SCAN", "starting_structure": "a calculated one from the Alexandria database"}, "values": {"sites": {"Rb": {"Vzz_1e21_V_per_m2": 2.28, "asymmetry": 0.6, "isotope": "87Rb", "quadrupole_coupling_size_MHz": 7.37, "highest_NQR_line_MHz": 3.9}, "Pb": {"Vzz_1e21_V_per_m2": -23.5, "asymmetry": 0.84}, "Sc": {"Vzz_1e21_V_per_m2": 4.76, "asymmetry": 0.18, "Vzz_axis": "along a", "isotope": "45Sc", "quadrupole_coupling_size_MHz": 25.3, "highest_NQR_line_MHz": 5.4}, "F1": {"Vzz_1e21_V_per_m2": 2.43, "asymmetry": 0.68}, "F2": {"Vzz_1e21_V_per_m2": -2.87, "asymmetry": 0.62}, "F3": {"Vzz_1e21_V_per_m2": 2.44, "asymmetry": 0.95}}}, "ground_state": {"method": "r²SCAN", "program": "dft", "energy_above_hull_meV_per_atom": 52, "magnetic_order": "none"}, "notes_on_the_results": {"notes": ["Where the asymmetry is near 1, Vzz's sign and axis say little."]}, "run_times": {"this_property": ["r²SCAN single point with electric field gradients (18 atoms, 5×5×5 k-mesh): 21 s on 4 vCPUs (Intel Xeon)."]}}